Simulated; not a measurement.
{"formula": "Ba2HfZrSe6", "space_group": "Fm-3m", "property": "band gap's change with temperature", "method": {"name": "the non-adiabatic theory of Allen, Heine and Cardona, with r²SCAN's electrons and harmonic phonons from displaced atoms in a supercell", "program": "VASP 6.6.1, with our DFT code for the Born charges and the electronic permittivity; phonopy 4.13.0 to test the phonons; and our own scripts for the force constants", "known_error": "In our tests on tetrahedral group IV, III–V and II–VI semiconductors, 12 slopes near 300 K were typically 12% off measurement, mostly too gentle, and 15 zero-point shifts 40% off (most against the values in Miglio et al., arXiv:2011.12765), mostly too large in size, but other crystals may err far more: in LiH the method missed nearly all of the gap's measured fall from 0 to 300 K."}, "notes": ["The vibrations are calculated without rVV10, in the cell that was relaxed with it.", "The values leave out spin–orbit coupling.", "The remaining notes are on the crystal's structure and ground state.", "With spin–orbit coupling a gap in r²SCAN+rVV10 is usually too narrow, so it needn't be nearer the real one than the gap without."], "caution": "The crystal's structure or ground state is in some doubt; see the notes after the results.", "values": {"slope_at_300_K_meV_per_K": null, "zero_point_shift_meV": null, "shift_at_300_K_meV": null}, "structure": {"cell": {"a": 10.438}, "sites": [["Ba", "8c", 0.25, 0.25, 0.25], ["Hf", "4a", 0, 0, 0], ["Zr", "4b", 0.5, 0.5, 0.5], ["Se", "24e", 0.249, 0, 0]], "relaxed_in": "r²SCAN+rVV10", "starting_structure": "a calculated one from the Alexandria database"}, "ground_state": {"method": "r²SCAN+rVV10", "program": "our DFT code", "energy_above_hull_meV_per_atom": 90, "band_gap_eV": 0.46, "band_gap_with_spin_orbit_eV": 0.34, "magnetic_order": "none"}, "notes_on_the_results": {"notes": ["No shift is given. In r²SCAN it has an imaginary phonon, of 8i meV, away from Γ, so there are no harmonic vibrations to average over. That phonon's wave vector is (1, 0, 0), in the reciprocal axes of the cell that is given. Anharmonicity, which is left out, may still hold a warm crystal in this structure.", "The remaining notes are on the crystal's structure and ground state.", "The crystal's relaxation began in space group Pmmn with 20 atoms in the primitive cell, and ended within 0.03 Å of the higher symmetry of space group Fm-3m.", "In r²SCAN+rVV10, a gap as narrow as this crystal's is often half the real one, or less."]}, "run_times": {"this_property": ["Our DFT code, r²SCAN single point (10 atoms, 5×5×5 k-mesh): 14 s on 4 vCPUs (Intel Xeon).", "Our DFT code, r²SCAN DFPT permittivity and Born charges with their ground state (10 atoms, 5×5×5 k-mesh, 11×11×11 k-mesh for the density and further k-points of its own for the field's response): 54 s on 16 vCPUs (Intel Xeon).", "The learned potential PET-OMAD, relaxation, and quasi-harmonic phonons in supercells (10-atom unit cell): 37 s on 4 vCPUs (AMD EPYC).", "The learned potential PET-MAD, relaxation, and quasi-harmonic phonons in supercells (10-atom unit cell): 55 s on 4 vCPUs (Intel Xeon)."]}}